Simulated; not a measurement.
{"formula": "KCu(CO3)F", "space_group": "Pmc2_1", "property": "lattice thermal conductivity", "of": {"temperature_K": 300}, "method": {"name": "the phonons' Boltzmann equation with three-phonon, four-phonon and isotope scattering but none by spins, and wave-like tunnelling between branches, on forces from r²SCAN", "program": "The DFT code, phono3py 4.13 and FourPhonon 1.3, with our own scripts for the force constants", "known_error": "In our test of r²SCAN near 300 K on 7 crystals with such strongly damped phonons, it was typically a factor of 1.4 from the measured value, and mostly too low. None of those was a metal or a magnet, or held hydrogen."}, "notes": ["The conductivity is a mean over directions, for the perfect lattice as it is at 0 K, whether or not that survives to this temperature.", "The force constants were fitted to the forces in 50 randomly displaced supercells, with Born charges found by perturbation theory with PBEsol+U, on the crystal as relaxed in that, with a U of 7 eV on Cu.", "The forces are those of the antiferromagnetic state that was calculated, at 0 K. Heat that the spins carry is left out, and so is their scattering of phonons. That scattering would lower the lattice's part, above all where the spins are disordered. In our test at 300 K, MnF₂, MnO and MnTe, and NiO and Fe₂O₃ with a U, came out at 0.7 to 1.4 times their measured conductivities, but Cr₂O₃ at 3.4 times.", "The strongest bonds set the cubic forces' share, which says little of a loosely held atom.", "The carriers' medians are weighted by the heat that each mode carries, and that of the free path needn't be the product of the other two. These medians follow whichever modes still carry the heat, so more scattering can raise them.", "The carriers' speed along a direction is only its part that way, and the figures that name no direction are of the mean.", "Branches are counted from the lowest at each wavevector.", "The phonons' mesh has 585 wavevectors, and a listed mode's share of the heat is that of all its equivalent wavevectors together. The modes nearest Γ also stand for the longer waves that the mesh misses, so their shares, and those of the lowest frequencies, depend on the mesh. The four-phonon rates are sampled at random, so the lifetime and share of a mode that is scattered mostly that way can be far off.", "Tunnelling between branches is in the conductivity, and is left out of the shares of the heat and of the medians.", "An element's sites are numbered in the order in which the structure lists them.", "The heat capacity and the diffusivity too are the vibrations' alone.", "Wavevectors q are in the reciprocal axes of the conventional cell.", "The remaining notes are on the crystal's structure and ground state.", "r²SCAN can choose the wrong magnetic order, or give one to a crystal that really has none."], "caution": "Some of these results are doubtful; see the notes after them.", "structure": {"cell": {"a": 3.967, "b": 5.055, "c": 8.967}, "sites": [["K", "2a", 0, 0.2074, 0], ["Cu", "2b", 0.5, 0.2924, 0.3453], ["C", "2b", 0.5, 0.2836, 0.6636], ["O", "2b", 0.5, 0.1477, 0.5417], ["O", "2b", 0.5, 0.1679, 0.7884], ["O", "2b", 0.5, 0.4599, 0.1539], ["F", "2a", 0, 0.3115, 0.3503]], "relaxed_in": "r²SCAN", "starting_structure": "a measured one from the Crystallography Open Database"}, "values": {"conductivity_W_per_m_K": 1.7, "conductivity_by_axis_W_per_m_K": {"a": 2.4, "b": 1.1, "c": 1.7}, "isotopically_pure_conductivity_W_per_m_K": 1.7, "conductivity_in_100_nm_grains_W_per_m_K": 1.5, "conductivity_by_axis_within_one_100_nm_grain_W_per_m_K": {"a": 2.1, "b": 0.98, "c": 1.5}, "frequency_below_which_heat_is_carried_in_100_nm_grains_cm-1": {"50%": 64, "90%": 259}, "percent_of_heat_by_the_lowest_three_branches_in_100_nm_grains": 60, "lattice_thermal_diffusivity_mm2_per_s": 0.76, "isochoric_heat_capacity_MJ_per_m3_K": 2.3, "heat_carriers": {"median_free_path_nm": 6.6, "median_speed_km_per_s": 2.3, "median_lifetime_ps": 2.7, "percent_of_heat_capacity_that_carries_half_the_heat": 1.3}, "heat_carriers_along_the_best_direction": {"median_speed_km_per_s": 1.8, "median_lifetime_ps": 1.6, "percent_of_heat_capacity_that_carries_half_the_heat": 1.9}, "heat_carriers_along_the_worst_direction": {"median_speed_km_per_s": 1.8, "median_lifetime_ps": 3.9, "percent_of_heat_capacity_that_carries_half_the_heat": 0.42}, "frequency_below_which_heat_is_carried_cm-1": {"50%": 56, "90%": 222}, "percent_of_heat_by_frequency_cm-1": {"0 to 50": 43, "50 to 100": 28, "100 to 150": 8, "150 to 200": 8, "200 to 250": 4, "250 to 300": 4, "300 to 350": 1, "over 350": 4}, "percent_of_heat_by_branch": {"1": 23, "2": 23, "3": 20, "4": 4, "5": 2, "6": 2, "7 to 42": 26}, "modes_that_carry_the_most_heat": [{"branch": 1, "at": "q = (1/13, 0, 0)", "equivalent_wavevectors": 2, "frequency_cm-1": 14, "speed_km_per_s": 2.3, "lifetime_ps": 58, "percent_of_heat": 2.8}, {"branch": 3, "at": "q = (1/13, 0, 0)", "equivalent_wavevectors": 2, "frequency_cm-1": 37, "speed_km_per_s": 5.5, "lifetime_ps": 9.7, "percent_of_heat": 2.8}, {"branch": 3, "at": "q = (0, 0, 1/5)", "equivalent_wavevectors": 2, "frequency_cm-1": 42, "speed_km_per_s": 5.2, "lifetime_ps": 9.1, "percent_of_heat": 2.7}, {"branch": 2, "at": "q = (1/13, 1/9, 1/5)", "equivalent_wavevectors": 8, "frequency_cm-1": 37, "speed_km_per_s": 3.0, "lifetime_ps": 8.5, "percent_of_heat": 2.4}, {"branch": 1, "at": "q = (0, 1/9, 0)", "equivalent_wavevectors": 2, "frequency_cm-1": 17, "speed_km_per_s": 2.2, "lifetime_ps": 34, "percent_of_heat": 1.9}, {"branch": 2, "at": "q = (1/13, 0, 1/5)", "equivalent_wavevectors": 4, "frequency_cm-1": 31, "speed_km_per_s": 3.0, "lifetime_ps": 12, "percent_of_heat": 1.9}, {"branch": 2, "at": "q = (0, 1/9, 0)", "equivalent_wavevectors": 2, "frequency_cm-1": 24, "speed_km_per_s": 3.1, "lifetime_ps": 17, "percent_of_heat": 1.8}, {"branch": 1, "at": "q = (1/13, 0, 1/5)", "equivalent_wavevectors": 4, "frequency_cm-1": 29, "speed_km_per_s": 3.0, "lifetime_ps": 11, "percent_of_heat": 1.8}], "heat_capacity_weighted_anharmonic_linewidth_percent_of_frequency": 5.1, "cubic_forces_at_classical_thermal_displacements_percent_of_harmonic": 14, "four_phonon_percent_of_heat_carrying_phonons_scattering": 25, "tunnelling_percent_of_conductivity": 21}, "ground_state": {"method": "r²SCAN", "program": "dft", "energy_above_hull_meV_per_atom": 0, "magnetic_order": "antiferromagnetic"}, "notes_on_the_results": {"notes": ["The conductivity would be 30% higher without four-phonon scattering, and 1% lower in the relaxation-time approximation.", "Our own correction for the longest sound waves, which phono3py's mesh samples poorly, gives 10% of the conductivity.", "The grains' walls are taken to scatter every phonon. The conductivity in grains includes 0.36 W/(m K) of tunnelling, which was calculated again with the walls' scattering added to the modes' widths. The values by axis within one grain include tunnelling.", "Tunnelling isn't calculated again for the mean values without four-phonon scattering and with one isotope of each element, but is held at 0.36 W/(m K).", "By the fitted force constants, the lowest optical mode at Γ is 71 cm⁻¹, moving the atoms mostly along a, with 50% of its kinetic energy on Cu, 26% on O (13% on O2 and 11% on O1), 13% on F and 11% on K; and the lowest mode of the waves that double the cell, at q = (1/2, 0, 0), is 28 cm⁻¹, with 38% of its kinetic energy on K, 31% on F and 23% on O. Under 40 cm⁻¹ the fit can be off by tens of cm⁻¹, and can hide a weak instability. A mode can be low because its atoms are heavy, so these shares needn't show which atom is held most loosely.", "At 300 K its phonons are strongly damped. Heat then also shifts their frequencies, which is left out, and can change the value by a third or more.", "A separate calculation of its harmonic spectrum, by frozen waves, found no imaginary mode at its own wavevectors.", "The remaining notes are on the crystal's structure and ground state.", "Without a U, the gap in r²SCAN of a compound with moments on an open d shell can be several times too narrow."]}, "run_times": {"this_property": ["Drawing of randomly displaced supercells: 3 s on 4 vCPUs (AMD EPYC).", "r²SCAN single point, 54 runs (spin-polarised): from 19 s (84 atoms, 2×2×2 k-mesh) to 94 s (140 atoms, 9 k-points) on 16 vCPUs (AMD EPYC), summing to 39 min.", "PBEsol+U single point, 2 runs (28 atoms, 45 k-points, spin-polarised): 22 to 24 s each on 4 vCPUs (AMD EPYC).", "PBEsol+U single point (28 atoms, 108 k-points, spin-polarised): 21 s on 16 vCPUs (AMD EPYC).", "PBEsol+U search for the lowest filling of the orbitals (28 atoms, 12 k-points, spin-polarised, light settings): 21 s on 4 vCPUs (AMD EPYC).", "PBEsol+U relaxation (28 atoms, 45 k-points, spin-polarised, 7 steps): 24 s on 16 vCPUs (AMD EPYC).", "PBEsol+U single point with band energies, 3 runs (28 atoms, 108 k-points, spin-polarised): from 23 s (bands at 7 k-points) to 45 s (bands at 56 k-points) on 16 vCPUs (AMD EPYC), summing to 1.7 min.", "PBEsol+U DFPT permittivity and Born charges with their ground state (28 atoms, 54 k-points, further k-points of its own for the field's response, spin-polarised): 73 s on 16 vCPUs (AMD EPYC).", "phono3py and FourPhonon, phonon Boltzmann transport with three-phonon scattering and randomly sampled four-phonon processes, after a fit of force constants to given forces (14 atoms, 585 three-phonon q-points): 6.3 min on 16 vCPUs (AMD EPYC).", "Together these used 13 vCPU-hours."]}}